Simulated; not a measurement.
{"formula": "GdFeGeO5", "space_group": "Pbam", "property": "electric field gradients and quadrupole couplings", "method": {"name": "r²SCAN+U (U = 2.5 eV on Fe)", "program": "dft", "known_error": "In our tests on 74 crystals, none a known magnet or with a U, 83 quadrupole couplings lay typically 10% from the measured ones, but small ones can be far off, and in four salts with nearly degenerate d orbitals Fe's Mössbauer splittings were mostly 1.6 to 3 times too large."}, "notes": ["The gradients are for atoms at rest. Vzz is the tensor's principal value of largest size. A coupling is the size of eQVzz/h, for the isotope's tabulated quadrupole moment Q (Stone, IAEA, INDC(NDS)-0833, 2021). A site's number counts its element's sites in the structure's order.", "Spin–orbit coupling is left out, which can move the gradients at and beside Gd. In our tests it moved some heavy elements' by next to nothing, and Bi's in Bi₂Se₃ by over half.", "The gradient at Gd is less sure than the known error says: in our tests on three metals, Gd's was 0.4 to 1.6 times the measured one.", "The gradients are those of the magnetic state, whose order, uneven filling of the orbitals or slight distortion can give a site a gradient or an asymmetry that the structure's symmetry forbids. Where it makes a site's atoms differ, the largest is given. An NQR line leaves out the hyperfine field of that order, which would split it.", "The remaining notes are on the crystal's structure and ground state.", "In our tests on oxides, the gap in r²SCAN with a U missed measured ones by 0.5 eV on average, and was about as often too wide as too narrow.", "r²SCAN+U can choose the wrong magnetic order, or give one to a crystal that really has none."], "caution": "Some of these results are doubtful; see the notes after them.", "values": {"sites": {"Gd": {"Vzz_1e21_V_per_m2": 12.5, "asymmetry": 0.81, "isotope": "155Gd", "quadrupole_coupling_size_MHz": 383, "highest_NQR_line_MHz": 211}, "Fe": {"Vzz_1e21_V_per_m2": 2.72, "asymmetry": 0.12}, "Ge": {"Vzz_1e21_V_per_m2": 3.01, "asymmetry": 0.28, "isotope": "73Ge", "quadrupole_coupling_size_MHz": 14.3, "highest_NQR_line_MHz": 2.36}, "O1": {"Vzz_1e21_V_per_m2": -4.9, "asymmetry": 0.69, "Vzz_axis": "at 83° to its shortest bond (to Ge)", "isotope": "17O", "quadrupole_coupling_size_MHz": 3.03, "highest_NQR_line_MHz": 0.845}, "O2": {"Vzz_1e21_V_per_m2": 0.68, "asymmetry": 0.56, "Vzz_axis": "along c", "isotope": "17O", "quadrupole_coupling_size_MHz": 0.423, "highest_NQR_line_MHz": 0.12}, "O3": {"Vzz_1e21_V_per_m2": 9.31, "asymmetry": 0.51, "Vzz_axis": "towards a neighbouring Ge", "isotope": "17O", "quadrupole_coupling_size_MHz": 5.76, "highest_NQR_line_MHz": 1.65}, "O4": {"Vzz_1e21_V_per_m2": 7.96, "asymmetry": 0.28, "Vzz_axis": "towards a neighbouring Ge", "isotope": "17O", "quadrupole_coupling_size_MHz": 4.93, "highest_NQR_line_MHz": 1.45}}}, "structure": {"cell": {"a": 7.44, "b": 8.556, "c": 5.762}, "sites": [["Gd", "4g", 0.1424, 0.3249, 0], ["Fe", "4e", 0, 0, 0.2515], ["Ge", "4h", 0.1144, 0.642, 0.5], ["O", "4f", 0, 0.5, 0.2905], ["O", "4g", 0.1712, 0.0524, 0], ["O", "4h", 0.1626, 0.077, 0.5], ["O", "8i", 0.1061, 0.7801, 0.256]], "relaxed_in": "r²SCAN+U (U = 2.5 eV on Fe)", "starting_structure": "a guess, made by putting other elements into another crystal's structure, and relaxing or resizing it with learned potentials"}, "ground_state": {"method": "r²SCAN+U", "program": "dft", "energy_above_hull_meV_per_atom": 12, "magnetic_order": "antiferromagnetic"}, "notes_on_the_results": {"notes": ["By Löwdin's projections, O1's p orbital along the axis of Vzz holds 1.77 electrons, and the two across it 1.62 each on average; O3's p orbital along the axis of Vzz holds 1.59 electrons, and the two across it 1.80 each on average; O4's p orbital along the axis of Vzz holds 1.57 electrons, and the two across it 1.76 each on average. These counts move charge from anions to cations, so they compare only between sites with like neighbours, and to about 0.03 electron. In our tests such counts followed large changes of a gradient, but not always those of about 10%.", "Where the asymmetry is near 1, Vzz's sign and axis say little.", "The remaining notes are on the crystal's structure and ground state.", "In rougher runs, whose k-points may differ, another magnetic order lies only 0.5 meV per Gd or Fe atom above the one that is given, and has a gap in r²SCAN+U that is about 0.6 eV wider."]}, "run_times": {"this_property": ["r²SCAN+U single point with electric field gradients (32 atoms, 120 k-points, spin-polarised): 2.9 min on 16 vCPUs (Intel Xeon).", "r²SCAN+U single point (32 atoms, 120 k-points, spin-polarised): 3.4 min on 16 vCPUs (Intel Xeon).", "Together these used 99 vCPU-minutes."]}}